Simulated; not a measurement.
{"material": "SrZr₀.₂₅Sn₀.₇₅O₃/La₀.₅Y₀.₅ScO₃ on SrZr₀.₂₅Sn₀.₇₅O₃(001)", "family": "junctions of perovskite oxides", "design": {"substrate": "SrZr0.25Sn0.75O3", "face": "001", "first": "SrZr0.25Sn0.75O3", "second": "La0.5Y0.5ScO3"}, "junction": "SrZr₀.₂₅Sn₀.₇₅O₃/La₀.₅Y₀.₅ScO₃ on SrZr₀.₂₅Sn₀.₇₅O₃(001)", "structure": "perovskite", "substrate": "SrZr₀.₂₅Sn₀.₇₅O₃", "face": "(001)", "method": {"program": "dft", "version": "0.2.0 for most permittivities and relaxations of superlattices", "settings": "PAW at 520 eV. Each layer is relaxed in r²SCAN as a strained bulk crystal. Its band edges are those of a dielectric-dependent hybrid, which is PBE0 with its share of exact exchange set once to the inverse of the layer's electronic permittivity in r²SCAN. r²SCAN adds the shifts from a finer k-mesh and from spin–orbit coupling. The potentials at the atoms of an r²SCAN superlattice line up the two layers, whose middles are held while the interfaces relax, and the barriers are the mean of its two interfaces'."}, "check_against_measurements": {"summary": "The barrier for holes was compared with five measured junctions (Schafranek et al., 2011; Treske et al., 2015; Baniecki et al., 2017; Kim et al., 2019; Hoffmann et al., 2026), which are too few for a verdict. Two of the five are photoemission values that their authors think 0.3 and 0.4 eV too small, and two more junctions were left out since laboratories disagree. Its mean error was 0.58 eV in a value, more than the measured values' mean size of 0.34 eV, and 0.43 eV in a change between two junctions, which beats predicting no change (0.73 eV) only through one of the five. Two barriers calculated as 1.1 eV were measured as 0.16 and 0.30 eV, and one calculated as −0.54 eV as 0.15 eV. HSE06, which hadn't been chosen beforehand, did better on the same five, with 0.37 eV in a value and 0.16 eV in a change. The barrier for electrons did worse than predicting no change, with a mean error of 1.2 eV on six junctions, whose values were derived from valence offsets and gaps, or from tunnelling fits that their authors call underestimates (Kim et al., 2017 and 2019; Cho et al., 2021). Alloys and the gaps are unchecked.", "properties": {"barrier for holes": {"bar": "missed, with too few cases, an error in a change of 0.43 eV, against a bar of 0.35 and 0.73 for predicting no change, and an error in a value of 0.58 eV, against a bar of 0.17", "least_change_taken_as_resolved": "0.75 eV"}}, "failed": {"barrier for electrons": "an error in a change of 0.83 eV, against a bar of 0.13 and 0.27 for predicting no change"}}, "warnings": "An alloy is one small ordered cell, the interfaces are undoped, and the atoms don't vibrate. Whether a layer could be grown, or would relax its strain, separate or take another structure, is untested. Each bulk layer keeps a centre of inversion, so a ferroelectric is calculated unpolarised. The superlattice's free planes can polarise. In five junctions with a titanate, barring their moves in the plane changed the r²SCAN line-up by up to 0.05 eV. Relaxed in the DFT code's r²SCAN, eleven alloys' lattice constants lay from 0.1% below to 0.8% above the interpolated ones, so an alloy's strains can be out by that much. Two B cations in equal amounts are in rock-salt order, whose gap may be far from a random alloy's. The layers share an AO plane at one interface and a BO₂ plane at the other, and the barriers are the mean of the two. Those planes leave no charge even where the cations' valences differ, so any electron gas is left out.", "definitions": "The barrier for electrons is the second layer's conduction edge less the first's, and that for holes is the first's valence edge less the second's. Of the four methods, the last is the result, and the only one that the check against measurements speaks of. The substrate only sets the lattice in the plane. Strain is positive under tension, against a lattice that in an alloy is interpolated linearly between calculated ones.", "barriers_from_the_first_layer_into_the_second_eV": {"r²SCAN": {"electrons": 1.145, "holes": -0.346}, "HSE06": {"electrons": 1.57, "holes": -0.446}, "dielectric-dependent hybrid": {"electrons": 1.466, "holes": -0.626}, "that hybrid with spin–orbit coupling": {"electrons": 1.467, "holes": -0.634}}, "calculated_alignment": "staggered (type II)", "layers": [{"material": "SrZr₀.₂₅Sn₀.₇₅O₃", "is_an_ordered_model_of_an_alloy": true, "strains_along_the_cell_vectors_in_the_plane_percent": [0.0, 0.0], "principal_strains_in_the_plane_percent": [0.0, 0.0], "strain_along_the_growth_percent": -0.04, "mean_bonds_A": {"Zr–O": 2.084, "Sn–O": 2.062}, "mean_B_O_B_angles_degrees": {"in the plane": 158.5, "across the plane": 158.2}, "electronic_permittivity_r2scan": 3.98, "share_of_exact_exchange": 0.251, "orbitals_of_the_edges_r2scan": {"valence": {"O 2p": 0.992, "Sr 4p": 0.005}, "conduction": {"O 2s": 0.23, "O 2p": 0.204, "Zr 5s": 0.027, "Zr 4d": 0.008, "Sn 5s": 0.404, "Sr 4s": 0.008, "Sr 5s": 0.114}}, "gap_eV": {"r²SCAN": 3.616, "HSE06": 4.573, "dielectric-dependent hybrid": 5.323, "that hybrid with spin–orbit coupling": 5.327}, "structure_before_relaxing_A": {"symbols": ["O", "O", "O", "O", "O", "O", "O", "O", "O", "O", "O", "O", "Zr", "Sn", "Sn", "Sn", "Sr", "Sr", "Sr", "Sr"], "cell": [[5.745, 0.0, 0.0], [0.0, 5.745, 0.0], [0.0, 0.0, 8.125]], "positions": [[1.292625, 1.579875, -0.203116], [4.165125, 1.292625, 0.203116], [1.579875, 4.452375, -0.203116], [4.452375, 4.165125, 0.203116], [0.287262, 0.0, 2.03125], [2.585238, 2.8725, 2.03125], [1.292625, 1.579875, 4.265616], [4.165125, 1.292625, 3.859384], [1.579875, 4.452375, 4.265616], [4.452375, 4.165125, 3.859384], [-0.287262, 0.0, 6.09375], [3.159762, 2.8725, 6.09375], [0.0, 0.0, 0.0], [2.8725, 2.8725, 0.0], [0.0, 0.0, 4.0625], [2.8725, 2.8725, 4.0625], [2.8725, 0.0, 2.03125], [0.0, 2.8725, 2.03125], [2.8725, 0.0, 6.09375], [0.0, 2.8725, 6.09375]]}, "structure_after_relaxing_A": {"symbols": ["O", "O", "O", "O", "O", "O", "O", "O", "O", "O", "O", "O", "Zr", "Sn", "Sn", "Sn", "Sr", "Sr", "Sr", "Sr"], "cell": [[5.745, 0.0, 0.0], [0.0, 5.745, 0.0], [-0.003611, 0.019608, 8.12188]], "positions": [[1.25627, 1.65507, 7.849426], [4.105806, 1.256892, 0.273955], [1.635583, 4.507716, 7.847925], [4.485119, 4.109538, 0.272453], [0.366593, 0.072883, 2.052576], [2.472067, 2.963267, 2.04006], [1.257751, 1.624274, 4.354909], [4.126722, 1.269931, 3.760292], [1.614666, 4.494677, 4.361588], [4.483638, 4.140334, 3.766971], [5.374796, -0.053274, 6.069303], [3.269322, 2.801341, 6.081819], [-0.0, 0.0, -0.0], [2.8725, 2.8725, -0.0], [-0.001806, 0.009804, 4.06094], [2.870694, 2.882304, 4.06094], [2.896154, -0.147435, 2.045752], [-0.038123, 2.734685, 2.048978], [2.845235, 0.167043, 6.076128], [0.034511, 3.029924, 6.072902]]}}, {"material": "La₀.₅Y₀.₅ScO₃", "is_an_ordered_model_of_an_alloy": true, "strains_along_the_cell_vectors_in_the_plane_percent": [1.63, 1.63], "principal_strains_in_the_plane_percent": [1.63, 1.63], "strain_along_the_growth_percent": -1.06, "mean_bonds_A": {"Sc–O": 2.119}, "mean_B_O_B_angles_degrees": {"in the plane": 145.4, "across the plane": 140.5}, "electronic_permittivity_r2scan": 4.5, "share_of_exact_exchange": 0.222, "orbitals_of_the_edges_r2scan": {"valence": {"O 2p": 0.982, "La 5d": 0.007}, "conduction": {"O 2p": 0.036, "Sc 3d": 0.69, "La 5d": 0.092, "La 4f": 0.152, "Y 4d": 0.027}}, "gap_eV": {"r²SCAN": 4.416, "HSE06": 5.697, "dielectric-dependent hybrid": 6.163, "that hybrid with spin–orbit coupling": 6.161}, "structure_before_relaxing_A": {"symbols": ["O", "O", "O", "O", "O", "O", "O", "O", "O", "O", "O", "O", "Sc", "Sc", "Sc", "Sc", "La", "Y", "La", "Y"], "cell": [[5.745, 0.0, 0.0], [0.0, 5.745, 0.0], [0.0, 0.0, 7.917933]], "positions": [[1.292625, 1.579875, -0.197937], [4.165125, 1.292625, 0.197937], [1.579875, 4.452375, -0.197937], [4.452375, 4.165125, 0.197937], [0.287266, 0.0, 1.979483], [2.585234, 2.8725, 1.979483], [1.292625, 1.579875, 4.156904], [4.165125, 1.292625, 3.761029], [1.579875, 4.452375, 4.156904], [4.452375, 4.165125, 3.761029], [-0.287266, 0.0, 5.93845], [3.159766, 2.8725, 5.93845], [0.0, 0.0, 0.0], [2.8725, 2.8725, 0.0], [0.0, 0.0, 3.958967], [2.8725, 2.8725, 3.958967], [2.8725, 0.0, 1.979483], [0.0, 2.8725, 1.979483], [2.8725, 0.0, 5.93845], [0.0, 2.8725, 5.93845]]}, "structure_after_relaxing_A": {"symbols": ["O", "O", "O", "O", "O", "O", "O", "O", "O", "O", "O", "O", "Sc", "Sc", "Sc", "Sc", "La", "Y", "La", "Y"], "cell": [[5.745, 0.0, 0.0], [0.0, 5.745, 0.0], [0.0, 0.0, 7.909909]], "positions": [[1.114832, 1.77005, 7.409619], [4.023592, 1.146319, 0.416761], [1.721408, 4.598681, 7.493148], [4.630168, 3.97495, 0.500289], [0.578275, 0.343969, 1.977477], [2.148417, 3.052641, 1.977477], [1.114832, 1.77005, 4.455244], [4.023592, 1.146319, 3.538193], [1.721408, 4.598681, 4.371715], [4.630168, 3.97495, 3.454665], [5.166725, -0.343969, 5.932432], [3.596583, 2.692359, 5.932432], [0.0, 0.0, -0.0], [2.8725, 2.8725, -0.0], [0.0, 0.0, 3.954954], [2.8725, 2.8725, 3.954954], [2.913538, -0.271984, 1.977477], [-0.066801, 2.579792, 1.977477], [2.831462, 0.271984, 5.932432], [0.066801, 3.165208, 5.932432]]}}], "superlattice": {"thicknesses_A": {"La₀.₅Y₀.₅ScO₃": 21.8, "SrZr₀.₂₅Sn₀.₇₅O₃": 26.4}, "atoms_held": [1, 3, 6, 8, 11, 14, 17, 20, 23, 26, 29, 31, 34, 36, 39, 42, 45, 48, 51, 53, 56, 59, 63, 66, 70, 73, 76, 79, 82, 85, 89, 92, 95, 98, 102, 105, 108, 111, 115, 118], "structure_before_relaxing_A": {"symbols": ["O", "O", "O", "O", "O", "O", "O", "O", "O", "O", "O", "O", "O", "O", "O", "O", "O", "O", "O", "O", "O", "O", "O", "O", "O", "O", "O", "O", "O", "O", "O", "O", "O", "Sc", "Sc", "Sc", "Sc", "Sc", "Sc", "Sc", "Sc", "Sc", "Sc", "Sc", "La", "La", "La", "Y", "Y", "Y", "La", "La", "Y", "Y", "Y", "O", "O", "O", "O", "O", "O", "O", "O", "O", "O", "O", "O", "O", "O", "O", "O", "O", "O", "O", "O", "O", "O", "O", "O", "O", "O", "O", "O", "O", "O", "O", "O", "O", "O", "O", "O", "O", "O", "O", "Zr", "Zr", "Zr", "Sn", "Sn", "Sn", "Sn", "Sn", "Sn", "Sn", "Sn", "Sn", "Sn", "Sr", "Sr", "Sr", "Sr", "Sr", "Sr", "Sr", "Sr", "Sr", "Sr", "Sr", "Sr", "Sr"], "cell": [[5.745, 0.0, 0.0], [0.0, 5.745, 0.0], [-0.011736, 0.063726, 48.14836]], "positions": [[1.103096, 1.833776, 47.64807], [1.114832, 1.77005, 7.409619], [1.114832, 1.77005, 15.319528], [4.023592, 1.146319, 8.32667], [4.023592, 1.146319, 16.236579], [1.709672, 4.662407, 47.731599], [1.721408, 4.598681, 7.493148], [1.721408, 4.598681, 15.403057], [4.630168, 3.97495, 8.410198], [4.630168, 3.97495, 16.320107], [0.578275, 0.343969, 1.977477], [0.578275, 0.343969, 9.887386], [0.578275, 0.343969, 17.797295], [2.148417, 3.052641, 1.977477], [2.148417, 3.052641, 9.887386], [2.148417, 3.052641, 17.797295], [1.114832, 1.77005, 4.455244], [1.114832, 1.77005, 12.365153], [1.114832, 1.77005, 20.275062], [4.023592, 1.146319, 3.538193], [4.023592, 1.146319, 11.448102], [4.023592, 1.146319, 19.358011], [1.721408, 4.598681, 4.371715], [1.721408, 4.598681, 12.281624], [1.721408, 4.598681, 20.191533], [4.630168, 3.97495, 3.454665], [4.630168, 3.97495, 11.364574], [4.630168, 3.97495, 19.274483], [5.166725, 5.401031, 5.932432], [5.166725, 5.401031, 13.842341], [3.596583, 2.692359, 5.932432], [3.596583, 2.692359, 13.842341], [3.596583, 2.692359, 21.75225], [0.0, 0.0, 0.0], [0.0, 5.745, 7.909909], [0.0, 5.745, 15.819818], [2.8725, 2.8725, 7.909909], [2.8725, 2.8725, 15.819818], [0.0, 5.745, 3.954954], [0.0, 5.745, 11.864863], [0.0, 5.745, 19.774772], [2.8725, 2.8725, 3.954954], [2.8725, 2.8725, 11.864863], [2.8725, 2.8725, 19.774772], [2.913538, 5.473016, 1.977477], [2.913538, 5.473016, 9.887386], [2.913538, 5.473016, 17.797295], [5.678199, 2.579792, 1.977477], [5.678199, 2.579792, 9.887386], [5.678199, 2.579792, 17.797295], [2.831462, 0.271984, 5.932432], [2.831462, 0.271984, 13.842341], [0.066801, 3.165208, 5.932432], [0.066801, 3.165208, 13.842341], [0.066801, 3.165208, 21.75225], [1.258978, 1.640364, 23.510266], [1.255367, 1.659972, 31.632146], [1.251756, 1.67958, 39.754026], [4.104903, 1.261794, 24.056675], [4.101292, 1.281402, 32.178555], [4.097681, 1.30101, 40.300435], [4.105806, 1.256892, 0.273955], [1.638291, 4.49301, 23.508765], [1.63468, 4.512618, 31.630645], [1.631069, 4.532226, 39.752525], [4.484216, 4.11444, 24.055173], [4.480605, 4.134048, 32.177053], [4.476994, 4.153656, 40.298933], [4.485119, 4.109538, 0.272453], [0.36569, 0.077785, 25.835296], [0.362079, 0.097393, 33.957176], [0.358468, 0.117001, 42.079056], [2.471164, 2.968169, 25.82278], [2.467553, 2.987777, 33.94466], [2.463942, 3.007385, 42.06654], [1.256848, 1.629176, 28.137629], [1.253237, 1.648784, 36.259509], [1.249626, 1.668392, 44.381389], [4.125819, 1.274833, 27.543012], [4.122208, 1.294441, 35.664892], [4.118597, 1.314049, 43.786772], [1.613763, 4.499579, 28.144308], [1.610152, 4.519187, 36.266188], [1.606541, 4.538795, 44.388068], [4.482735, 4.145236, 27.549691], [4.479124, 4.164844, 35.671571], [4.475513, 4.184452, 43.793451], [5.377504, 5.67702, 21.730143], [5.373893, 5.696628, 29.852023], [5.370282, 5.716236, 37.973903], [5.366671, 5.735844, 46.095783], [3.268419, 2.806243, 29.864539], [3.264808, 2.825851, 37.986419], [3.261197, 2.845459, 46.108299], [-0.000903, 5.749902, 23.78272], [-0.004514, 5.76951, 31.9046], [-0.008125, 5.789118, 40.02648], [2.871597, 2.877402, 23.78272], [2.867986, 2.89701, 31.9046], [2.864375, 2.916618, 40.02648], [2.8725, 2.8725, 0.0], [-0.002709, 5.759706, 27.84366], [-0.00632, 5.779314, 35.96554], [-0.009931, 5.798922, 44.08742], [2.869791, 2.887206, 27.84366], [2.86618, 2.906814, 35.96554], [2.862569, 2.926422, 44.08742], [2.895251, 5.602467, 25.828472], [2.89164, 5.622075, 33.950352], [2.888029, 5.641683, 42.072232], [5.705974, 2.739587, 25.831698], [5.702363, 2.759195, 33.953578], [5.698752, 2.778803, 42.075458], [2.847943, 0.152337, 21.736968], [2.844332, 0.171945, 29.858848], [2.840721, 0.191553, 37.980728], [2.83711, 0.211161, 46.102608], [0.033608, 3.034826, 29.855622], [0.029997, 3.054434, 37.977502], [0.026386, 3.074042, 46.099382]]}, "structure_after_relaxing_A": {"symbols": ["O", "O", "O", "O", "O", "O", "O", "O", "O", "O", "O", "O", "O", "O", "O", "O", "O", "O", "O", "O", "O", "O", "O", "O", "O", "O", "O", "O", "O", "O", "O", "O", "O", "Sc", "Sc", "Sc", "Sc", "Sc", "Sc", "Sc", "Sc", "Sc", "Sc", "Sc", "La", "La", "La", "Y", "Y", "Y", "La", "La", "Y", "Y", "Y", "O", "O", "O", "O", "O", "O", "O", "O", "O", "O", "O", "O", "O", "O", "O", "O", "O", "O", "O", "O", "O", "O", "O", "O", "O", "O", "O", "O", "O", "O", "O", "O", "O", "O", "O", "O", "O", "O", "O", "Zr", "Zr", "Zr", "Sn", "Sn", "Sn", "Sn", "Sn", "Sn", "Sn", "Sn", "Sn", "Sn", "Sr", "Sr", "Sr", "Sr", "Sr", "Sr", "Sr", "Sr", "Sr", "Sr", "Sr", "Sr", "Sr"], "cell": [[5.745, 0.0, 0.0], [0.0, 5.745, 0.0], [-0.011736, 0.063726, 48.14836]], "positions": [[1.174789, 1.801183, 47.851812], [1.114832, 1.77005, 7.409619], [1.115822, 1.765832, 15.311087], [4.023592, 1.146319, 8.32667], [4.013076, 1.138791, 16.236482], [1.75112, 4.679327, 47.871855], [1.721408, 4.598681, 7.493148], [1.715851, 4.59589, 15.401725], [4.630168, 3.97495, 8.410198], [4.621214, 3.980029, 16.354634], [0.540009, 0.315562, 1.987826], [0.578275, 0.343969, 9.887386], [0.581511, 0.349601, 17.799302], [2.183822, 3.029343, 1.975804], [2.148417, 3.052641, 9.887386], [2.149307, 3.051403, 17.803476], [1.118537, 1.774476, 4.44425], [1.114832, 1.77005, 12.365153], [1.078, 1.790195, 20.246156], [4.022522, 1.149752, 3.539012], [4.023592, 1.146319, 11.448102], [4.039377, 1.183528, 19.341969], [1.735524, 4.607453, 4.350828], [1.721408, 4.598681, 12.281624], [1.637356, 4.535506, 20.188454], [4.635395, 3.969064, 3.438028], [4.630168, 3.97495, 11.364574], [4.61969, 3.980869, 19.352779], [5.165985, 5.394181, 5.931016], [5.166725, 5.401031, 13.842341], [3.600889, 2.693574, 5.931816], [3.596583, 2.692359, 13.842341], [3.558958, 2.777921, 21.804086], [0.049313, 0.006019, -0.042763], [0.0, 5.745, 7.909909], [-0.001662, 5.750337, 15.824667], [2.8725, 2.8725, 7.909909], [2.865987, 2.872082, 15.828502], [-0.007911, 5.735151, 3.951808], [-0.0, 5.745, 11.864863], [0.008529, 5.771184, 19.775251], [2.892152, 2.88498, 3.963752], [2.8725, 2.8725, 11.864863], [2.839513, 2.865605, 19.788203], [2.890295, 5.520214, 1.958003], [2.913538, 5.473016, 9.887386], [2.913474, 5.477631, 17.814209], [5.666251, 2.550207, 1.953214], [5.678199, 2.579792, 9.887386], [5.664276, 2.587889, 17.839426], [2.828932, 0.274129, 5.928842], [2.831462, 0.271984, 13.842341], [0.07194, 3.159187, 5.932488], [0.066801, 3.165208, 13.842341], [0.074086, 3.219224, 21.63495], [1.148183, 1.753722, 23.3148], [1.255367, 1.659972, 31.632146], [1.249548, 1.681487, 39.752592], [4.03309, 1.231281, 24.108139], [4.101292, 1.281402, 32.178555], [4.094078, 1.303937, 40.297545], [4.107824, 1.293332, 0.443986], [1.579212, 4.472268, 23.392617], [1.63468, 4.512618, 31.630645], [1.62903, 4.536408, 39.75222], [4.464845, 4.137185, 24.159945], [4.480605, 4.134048, 32.177053], [4.474945, 4.156366, 40.296549], [4.54978, 4.034881, 0.460168], [0.401388, 0.117911, 25.815895], [0.362079, 0.097393, 33.957176], [0.349117, 0.126435, 42.088076], [2.429158, 2.963766, 25.796555], [2.467553, 2.987777, 33.94466], [2.455276, 3.012981, 42.063709], [1.262702, 1.626627, 28.149326], [1.253237, 1.648784, 36.259509], [1.24487, 1.685695, 44.385535], [4.131979, 1.285424, 27.533694], [4.122208, 1.294441, 35.664892], [4.109073, 1.330638, 43.780825], [1.611265, 4.498109, 28.132449], [1.610152, 4.519187, 36.266188], [1.604551, 4.550272, 44.38525], [4.47315, 4.157326, 27.534447], [4.479124, 4.164844, 35.671571], [4.462045, 4.198885, 43.778234], [5.25069, 5.458788, 21.787227], [5.375951, 5.695519, 29.843277], [5.370282, 5.716236, 37.973903], [5.332042, 5.719188, 46.102531], [3.267459, 2.812085, 29.857016], [3.264808, 2.825851, 37.986419], [3.284896, 2.847336, 46.119596], [-0.054799, 5.781661, 23.762319], [-0.004514, 5.76951, 31.9046], [-0.010797, 5.792263, 40.032722], [2.876875, 2.89633, 23.752841], [2.867986, 2.89701, 31.9046], [2.861104, 2.919787, 40.027315], [2.843984, 2.886374, -0.015252], [0.002916, 5.766044, 27.830654], [-0.00632, 5.779314, 35.96554], [-0.02374, 5.811882, 44.105812], [2.862991, 2.884509, 27.83105], [2.86618, 2.906814, 35.96554], [2.858265, 2.941371, 44.084194], [2.902706, 5.580015, 25.861034], [2.89164, 5.622075, 33.950352], [2.880769, 5.649773, 42.070663], [5.690469, 2.74715, 25.83085], [5.702363, 2.759195, 33.953578], [5.693531, 2.784945, 42.078229], [2.823973, 0.237464, 21.741284], [2.844695, 0.1708, 29.861196], [2.840721, 0.191553, 37.980728], [2.83021, 0.247977, 46.062155], [0.031593, 3.036913, 29.857552], [0.029997, 3.054434, 37.977502], [0.024461, 3.11256, 46.095618]]}}, "run_times": ["r²SCAN relaxation of a strained layer in the DFT code, 4 runs (20 atoms): 58 to 70 s each on 16 vCPUs (AMD EPYC, Intel Xeon).", "r²SCAN bands and permittivity of a strained layer in the DFT code, 2 runs (20 atoms): 127 to 264 s each on 16 vCPUs (Intel Xeon).", "r²SCAN, HSE06, dielectric-dependent hybrid and spin–orbit levels of a strained layer in the DFT code, 2 runs (20 atoms): 160 to 283 s each on 16 vCPUs (AMD EPYC, Intel Xeon).", "r²SCAN relaxation of the superlattice (120 atoms): 245 s on 16 vCPUs (Intel Xeon)."]}